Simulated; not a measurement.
{"formula": "Ba2Sr4Bi3O2", "space_group": "I4/mmm", "property": "orbital make-up of the electronic states", "method": {"name": "r²SCAN+rVV10, with Löwdin's projections of the states", "program": "our DFT code", "known_error": "In our tests on 61 crystals, our DFT code and VASP agreed within 0.05 eV on a centre and 1 point on a share nine times in ten, but another choice of orbitals often changes a share by 10 to 60% of itself, and typically moves a centre by 0.1 eV, or by 0.3 for an early metal's d and 0.7 for a metal's p."}, "notes": ["Our DFT code projects the states on free atoms' orbitals, made orthogonal by Löwdin's method, and our own script averages over energy, so counts and shares are approximate.", "A shell's centre is the mean energy of the middle 80% of its filled states, over all its element's atoms, and its marks are the means around their 10% and 90% points. Its count includes its share of the bonds, so a formally empty shell has one too.", "What a shell has below the lowest energy that is counted, as in the 2s bands of N, O and F, is left out, so its count can be short.", "Energies are from the Fermi level, and states are counted down to −12 eV, or −17 for Ba 5p and Bi 6s. A shell may have gaps between its marks, so its centre is a mean and needn't be a level. Weight in a distant band can pull a mark far out, and the centre too.", "Densities of states are of both spins, and are converged to about 5%, except beside narrow peaks and in dips. Those at the Fermi level are averaged over about 0.1 eV, so beside a steep edge they take in its tail.", "The rest of the states lies in shells that aren't named, such as most elements' outer s, or in no orbital, as between the atoms. Most metals' empty p shells aren't projected on, so their neighbours' counts and shares take in part of that weight.", "The empty d shells of Ba and Sr are projected on for the shares, and not for the counts.", "The d shells of Ba and Sr are wide enough to take in part of the neighbours' states, so their weight at the Fermi level can be too high.", "These states are calculated without spin–orbit coupling, which would split Ba 5p and Bi 6p."], "values": {"filled_shells": {"Ba 5p": {"electrons_per_atom": 5.9, "centre_eV": -12.71, "lower_mark_eV": -12.9, "upper_mark_eV": -12.3}, "Bi 6s": {"electrons_per_atom": 1.8, "centre_eV": -9.4, "lower_mark_eV": -9.6, "upper_mark_eV": -9.3}, "Bi 6p": {"electrons_per_atom": 4.7, "centre_eV": -0.73, "lower_mark_eV": -1.6, "upper_mark_eV": -0.2}, "O 2p": {"electrons_per_atom": 5.4, "centre_eV": -2.28, "lower_mark_eV": -2.8, "upper_mark_eV": -1.7}}, "states_at_the_fermi_level_per_eV_per_atom": 0.49, "mean_states_per_eV_per_atom_in_ranges_from_the_fermi_level": {"−1.5 to 0 eV": 0.94, "−0.3 to 0 eV": 0.78, "0 to 0.3 eV": 0.28, "0 to 1.5 eV": 0.061}, "shares_at_the_fermi_level_percent": {"Bi 6p": 74, "Sr 4d": 12, "Ba 5d": 8, "O 2p": 3, "the rest": 3}, "states_at_the_fermi_level_per_eV_per_atom_of_its_element": {"Ba 5d": 0.22, "Sr 4d": 0.16, "Bi 6s": 0.002, "Bi 6p": 1.31, "O 2p": 0.074}}, "structure": {"cell": {"a": 5.083, "c": 27.564}, "sites": [["Ba", "4e", 0, 0, 0.3082], ["Sr", "8g", 0, 0.5, 0.0824], ["Bi", "2a", 0, 0, 0], ["Bi", "4e", 0, 0, 0.1723], ["O", "4e", 0, 0, 0.401]], "relaxed_in": "r²SCAN+rVV10", "starting_structure": "a calculated one from the Alexandria database"}, "ground_state": {"method": "r²SCAN+rVV10", "program": "our DFT code", "energy_above_hull_meV_per_atom": 91, "magnetic_order": "none"}, "notes_on_the_results": {"notes": ["Within 1.5 eV of the Fermi level the density of states, per eV and atom and averaged over about 0.1 eV, is highest (1.91) at −0.45 eV. It stays above half of that from −0.62 to −0.23 eV. Unaveraged, it is under 0.002, as in a gap or a very light band, from about +0.44 to +1.54 eV.", "The remaining notes are on the crystal's structure and ground state.", "Spin–orbit coupling takes the ground state's density of states at the Fermi level from 0.49 to 0.34 per eV per atom."]}, "run_times": {"this_property": ["Our DFT code, r²SCAN+rVV10 single point with density of states, 2 runs (11 atoms, 7×7×7 k-mesh, 13×13×13 k-mesh for the density of states): 38 s each on 16 vCPUs (AMD EPYC).", "Of these, the runs added for the analysis of the shells (methods run: r²SCAN+rVV10) used 10 vCPU-minutes.", "Of these, the runs added for the analysis of the Fermi level (methods run: r²SCAN+rVV10) used 10 vCPU-minutes.", "A calculation may also rest on runs that weren't added for it."]}}